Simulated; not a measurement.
{"property": "core-level binding energies and their shifts (XPS)", "surface": "bare Co(0001)", "species": "C2H4 (ethylene), adsorbed whole. 2 of its C are each bonded to 2 Co of the surface.", "structure_from": "r²SCAN+rVV10 in our DFT code relaxed it, after a search with a learned potential. It's the lowest structure found in which the adsorbate stays whole, and its reactions, which may lead lower, weren't searched for. In that functional it lies at -1.38 eV from the clean slab and the free adsorbate.", "series": ["Core levels after adsorption of C2H4 on the close-packed faces of bare metals, changing the metal", "Core levels after adsorption of C2H4 on the metals, nitrides and oxides that meet in selective deposition, changing the surface"], "slab": "The slab was cut from the bulk crystal, with 4 atomic layers. The lowest 2 are held at the bulk's places. Here its cell has 64 Co, 2 C and 4 H in all, on 0.84 nm², which makes 1.19 of the added species per nm².", "definition": "A binding energy is the energy that takes one electron out of that atom's core shell, with the other electrons relaxed and the nuclei held, as in the main line of an X-ray photoelectron spectrum (XPS). It counts from the Fermi level. For a shift from a gas, the clean face's work function is added. A shift is this line less the other, so that a positive one is a higher binding energy. Its initial-state part is the change in the depth of the shell's Kohn–Sham level without a hole, and its final-state part is the rest, which is negative where the hole is better screened. Satellites, multiplets and vibrations are left out.", "method": "Plane-wave PAW DFT in VASP 6.6.1, in r²SCAN, RPBE and PBEsol, all on that one structure, with a cutoff of 450 eV, real-space projectors, Gaussian smearing of 0.15 eV, a shifted 3×3 mesh, and the Coulomb kernel cut off across the vacuum. The PAW files are Co, C and H. Each energy is the difference of two self-consistent total energies, with and without the hole (ΔSCF). The hole is spherical and has no spin, and the rest of the core is frozen. The runs are spin-polarised, with a free moment. The electron goes to the Fermi level. Our own classical correction, for a charge and its mirror image with the calculated dipole, takes out the repulsion of the hole's periodic images. Charges are Bader's, from critic2, and count the hole's own. They're only a rough guide to a shift, since a hole makes its atom's basin swell, and the border between two atoms of one element moves easily. So a species' gain of Bader electrons overstates what the hole draws from the slab, most of all where its atom is bonded to the surface. A bond here is a distance within about 0.4 Å of the sum of two covalent radii.", "scale": "The calculation gives only differences, so each functional is made to match one measured line of each element, which no shift depends on: C 1s at 290.84 eV in CH4 gas (as given by Wang and Chong, 2025); Co 2p3/2 at 778.06 eV from the Fermi level in CoTe₂ (as given by Shelke et al., 2025).", "known_errors": "Our lab check was on faces of metals, clean and with atoms or small molecules. r²SCAN missed 19 measured shifts of the substrate's own top atoms by 0.07 eV on average, or 20% of their mean size (RPBE by 0.06 eV and PBEsol by 0.06 eV), and by 0.1 at most, and had the right sign in 15 of the 15 of 0.2 eV or more. It missed 34 binding energies by 0.20 eV on average, or 0.05% (RPBE by 0.26 eV and PBEsol by 0.27 eV), and by 0.7 at most. In a change of those from one species or surface to another it missed by 0.29 eV, or 23% of the changes' mean size. That met our own marks. The scale of Co is set in a metallic crystal, and carries over to other materials less well. On such scales r²SCAN's binding energies of gases were off from measurements by -0.1 to +0.1 eV for Sn, -1.2 to -0.3 eV for Ti, -1.1 to -0.3 eV for Cr, +0.3 to +0.4 eV for Fe and +0.2 to +0.9 eV for Co (at most 0.3%), and no other element was tested. A distance between such a line and another element's has that error too, and shifts between like compounds should be surer. On the molecules by which we chose the PAW files, r²SCAN's shifts differed on average from those of all-electron PySCF, whose whole core relaxes, by 0.05 eV for C (1%; 10 molecules; 0.03 eV in the final-state part alone) and 0.04 eV for Co (5%; 2 molecules; 0.17 eV in the final-state part alone). In tests on Al, Cu or Ru, a line moved by 0.02 eV on average and 0.07 at most with the holes twice as far apart, at the same coverage (6 holes, in PBEsol); by 0.01 eV on average and 0.02 at most with a finer k-mesh (6 holes, in PBEsol); by 0.04 eV on average and 0.14 at most with a cutoff of 600 eV and exact projectors (6 holes, in r²SCAN). At the top of a tall species the holes' distance moved one by 0.11 eV. No thicker slab of a metal was tested. No shift of a surface species from a free molecule was checked against measurements, and such a one also has the error of the face's vacuum level. The lines are for this coverage, and include the field of the species in the other cells. In three PBEsol tests outside metals, a quarter of the coverage moved a line by 0.14 to 0.37 eV, or 14 to 27% of the species' change to the vacuum level. A line also depends on its structure: bonds 0.02 Å shorter moved one molecule's Hf 4f by 0.22 eV.", "substrate": {"about": "Its own lines are of a hole in a supercell of 36 atoms of the bulk crystal, at the slab's calculated lattice. The scales' crystals have lattices of their own, so even a pure metal's line can differ a little from the one that sets its scale.", "binding_energy_eV": {"Co 2p3/2": {"r²SCAN": 778.42, "RPBE": 778.29, "PBEsol": 778.35}}, "clean_face's_work_function_eV": {"r²SCAN": 5.01, "RPBE": 4.78, "PBEsol": 5.1}, "work_function_with_the_species_in_r²SCAN_eV": 4.31}, "lines": [{"line": "C 1s", "atom": "C1", "which_is": "C in C2H4, bonded to 2 H and C, and to 2 Co of the surface", "atoms_like_it_with_itself": 2, "bond_lengths_ang": {"H": [1.09, 1.12], "C": [1.46], "surface Co": [2.06, 2.25]}, "height_over_the_clean_face's_outermost_heavy_atom_ang": 1.8, "binding_energy_eV": {"r²SCAN": 284.03, "RPBE": 284.16, "PBEsol": 284.24}, "shifts": [{"from": "free C2H4's C bonded to 2 H and C", "eV": {"r²SCAN": -1.78, "RPBE": -1.87, "PBEsol": -1.59}, "initial-state_part_in_r²SCAN_eV": 1.99, "final-state_part_in_r²SCAN_eV": -3.77}], "in_r²SCAN": {"bader_charge_without_and_with_the_hole_e": [-0.35, -1.2], "species'_gain_of_bader_electrons_with_the_hole": 0.81, "correction_for_the_hole's_images_already_included_eV": -0.01}}, {"line": "Co 2p3/2", "atom": "Co2", "which_is": "surface Co bonded to 9 Co, and to 2 C of the species", "atoms_like_it_with_itself": 1, "bond_lengths_ang": {"Co": "2.44 to 2.49", "species C": [2.06, 2.06]}, "height_over_the_clean_face's_outermost_heavy_atom_ang": 0.1, "doubt": "The atom has a moment, so its measured line is split by the hole's spin, and this is only about the mean of those parts.", "binding_energy_eV": {"r²SCAN": 778.48, "RPBE": 778.32, "PBEsol": 778.36}, "shifts": [{"from": "the substrate's own line", "eV": {"r²SCAN": 0.07, "RPBE": 0.03, "PBEsol": 0.01}, "initial-state_part_in_r²SCAN_eV": -0.08, "final-state_part_in_r²SCAN_eV": 0.15}], "in_r²SCAN": {"bader_charge_without_and_with_the_hole_e": [0.11, 0.01], "moment_without_and_with_the_hole_muB": [1.5, 0.3], "correction_for_the_hole's_images_already_included_eV": 0.0}}, {"line": "Co 2p3/2", "atom": "Co3", "which_is": "surface Co bonded to 9 Co, and to C of the species", "atoms_like_it_with_itself": 2, "bond_lengths_ang": {"Co": "2.41 to 2.52", "species C": [2.24]}, "height_over_the_clean_face's_outermost_heavy_atom_ang": 0.0, "doubt": "The atom has a moment, so its measured line is split by the hole's spin, and this is only about the mean of those parts.", "binding_energy_eV": {"r²SCAN": 778.33, "RPBE": 778.15, "PBEsol": 778.2}, "shifts": [{"from": "the substrate's own line", "eV": {"r²SCAN": -0.08, "RPBE": -0.14, "PBEsol": -0.15}, "initial-state_part_in_r²SCAN_eV": -0.16, "final-state_part_in_r²SCAN_eV": 0.08}], "in_r²SCAN": {"bader_charge_without_and_with_the_hole_e": [0.07, -0.04], "moment_without_and_with_the_hole_muB": [1.78, 0.48], "correction_for_the_hole's_images_already_included_eV": 0.0}}], "agreement_of_the_functionals": {"shifts_whose_sign_they_agree_on": 1, "shifts_whose_sign_they_disagree_on": 0, "other_shifts_within_0.1_eV_of_zero_in_one_or_more": 2, "their_mean_span": "0.14 eV, or 21% of the shifts' mean size"}, "clean_face's_top_atoms'_binding_energies_in_r²SCAN_eV": ["Co bonded to 9 Co, 0.0 Å deep: 778.28", "Co bonded to 12 Co, 1.9 Å deep: 778.47"], "structure": {"about": "In Å, with z along the outward normal. The atoms with lines are numbered, and the rest of the species and the slab's nearest atoms follow.", "cell_ang": [[9.853, 0.0, 0.0], [-4.927, 8.533, 0.0], [0.0, 0.0, 19.0]], "atoms": ["C1 0.00 0.00 0.00", "Co2 0.38 1.05 -1.73", "Co3 -2.09 1.08 -1.78", "C -0.73 1.27 -0.01", "H -0.36 2.10 0.59", "H -1.83 1.14 0.15", "H -0.66 -0.89 0.15", "H 0.90 -0.10 0.60", "Co -0.83 -1.10 -1.78", "Co -0.84 1.77 -3.72", "Co -3.30 1.77 -3.74", "Co -2.07 -0.35 -3.73", "Co 0.39 -0.36 -3.72", "Co -4.53 1.06 -1.83", "Co -3.31 3.21 -1.83", "Co 1.61 1.77 -3.74", "Co 1.65 -1.07 -1.79", "Co -0.82 3.21 -1.79", "Co -3.31 -1.07 -1.84", "Co 2.86 1.07 -1.84", "Co 1.64 3.19 -1.84", "Co -4.52 5.31 -1.83", "Co -2.07 -3.20 -1.83", "Co -2.07 3.91 -3.74", "Co -4.54 -0.36 -3.75", "Co 2.85 -0.36 -3.74", "Co 0.38 3.91 -3.75"]}, "run_times": ["the ground state of a slab in VASP, in PBEsol and then RPBE and then r²SCAN (70 atoms): 6,645 s on 16 vCPUs (AMD EPYC).", "a core hole of a slab in VASP, in PBEsol and then RPBE and then r²SCAN, 3 runs (70 atoms): 3,450 to 5,095 s each on 16 vCPUs (AMD EPYC)."]}